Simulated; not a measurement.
{"formula": "Ba2Cu2ThS5", "space_group": "C2/m", "property": "orbital make-up of the electronic states", "method": {"name": "r²SCAN, with Löwdin's projections of the states", "program": "our DFT code", "known_error": "In our tests on 61 crystals, our DFT code and VASP agreed within 0.05 eV on a centre and 1 point on a share nine times in ten, but another choice of orbitals often changes a share by 10 to 60% of itself, and typically moves a centre by 0.1 eV, or by 0.3 for an early metal's d and 0.7 for a metal's p."}, "notes": ["Our DFT code projects the states on free atoms' orbitals, made orthogonal by Löwdin's method, and our own script averages over energy, so counts and shares are approximate.", "A shell's centre is the mean energy of the middle 80% of its filled states, over all its element's atoms, and its marks are the means around their 10% and 90% points. Its count includes its share of the bonds, so a formally empty shell has one too.", "Energies are from the valence-band top, and states are counted down to −12 eV, or −17 for Ba 5p, Th 6d and S 3p. A shell may have gaps between its marks, so its centre is a mean and needn't be a level. Weight in a distant band can pull a mark far out, and the centre too.", "The shares of the highest filled and the lowest empty state are means over any states that are degenerate with them. Those within 0.3 eV can differ, since a flatter band nearby can outweigh that state.", "In reality the 5f states of Th are much changed by spin–orbit coupling and by correlation, which are left out, so their figures are only a rough guide.", "The rest of the states lies in shells that aren't named, such as most elements' outer s, or in no orbital, as between the atoms. Most metals' empty p shells aren't projected on, so their neighbours' counts and shares take in part of that weight.", "The empty d shell of Ba is projected on for the shares, and not for the counts.", "The d shells of Ba and Th are wide enough to take in part of the neighbours' states, so their weight in the filled states can be too high.", "The f shell of Th is empty in the free atom, so its count is mixed in from other states, and its weight in the filled states depends much on the projection.", "r²SCAN puts the empty f levels of Th too low, so their share of the lowest empty states can be too high.", "These states are calculated without spin–orbit coupling, which would split Ba 5p, Th 5f and Th 6d.", "The remaining notes are on the crystal's structure and ground state.", "r²SCAN puts Cu's and Ag's filled d levels too high, so such a compound's gap is typically 0.6 to 1.1 eV too narrow, and can close."], "values": {"filled_shells": {"Ba 5p": {"electrons_per_atom": 6.0, "centre_eV": -12.89, "lower_mark_eV": -13.7, "upper_mark_eV": -11.8}, "Cu 3d": {"electrons_per_atom": 9.7, "centre_eV": -1.85, "lower_mark_eV": -3.6, "upper_mark_eV": -0.6}, "Th 6d": {"electrons_per_atom": 2.4, "centre_eV": null, "lower_mark_eV": null, "upper_mark_eV": -1.4}, "Th 5f": {"electrons_per_atom": 0.7, "centre_eV": -2.04, "lower_mark_eV": -4.0, "upper_mark_eV": -0.5}, "S 3p": {"electrons_per_atom": 5.0, "centre_eV": -2.97, "lower_mark_eV": -4.5, "upper_mark_eV": -0.9}}, "shares_within_0.3_eV_of_the_valence_band_top_percent": {"Cu 3d": 44, "S 3p": 44, "Ba 5d": 4, "Th 6d": 2, "Th 5f": 2, "the rest": 4}, "shares_within_0.3_eV_of_the_conduction_band_bottom_percent": {"Th 6d": 49, "Ba 5d": 26, "S 3p": 10, "Cu 3d": 4, "Th 5f": 3, "the rest": 8}, "shares_of_the_highest_filled_state_percent": {"S 3p": 51, "Cu 3d": 43, "Th 5f": 3, "Ba 5d": 1, "the rest": 2}, "shares_of_the_lowest_empty_state_percent": {"Th 6d": 48, "Ba 5d": 31, "S 3p": 8, "Cu 3d": 4, "the rest": 9}}, "structure": {"cell": {"a": 13.657, "b": 4.128, "c": 9.44, "beta": 115.47}, "sites": [["Ba", "4i", 0.1759, 0, 0.6901], ["Cu", "4i", 0.4471, 0, 0.7014], ["Th", "2a", 0, 0, 0], ["S", "2d", 0, 0.5, 0.5], ["S", "4i", 0.1453, 0, 0.3127], ["S", "4i", 0.3867, 0, 0.0694]], "relaxed_in": "r²SCAN", "starting_structure": "a measured one from the Crystallography Open Database"}, "ground_state": {"method": "r²SCAN", "program": "our DFT code", "energy_above_hull_meV_per_atom": 0, "magnetic_order": "none"}, "notes_on_the_results": {"notes": ["Part of Th 6d lies far down, among the s bands, which pull its lower mark down to −12.8 eV, and can pull its centre too, which comes out at −4.57 eV, so neither is given as a value.", "The highest energy at which Ba 5p holds most of the states is −12.62 eV, with no empty range between that and the next filled states."]}, "run_times": {"this_property": ["Our DFT code, r²SCAN single point with density of states, 2 runs (10 atoms, 7×7×7 k-mesh, 15×15×15 k-mesh for the density of states): 76 to 97 s each on 16 vCPUs (AMD EPYC).", "Of these, the runs added for the analysis of the shells (methods run: r²SCAN) used 26 vCPU-minutes.", "Of these, the runs added for the analysis of the band edges (methods run: r²SCAN) used 20 vCPU-minutes.", "A calculation may also rest on runs that weren't added for it."]}}